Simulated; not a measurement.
{"formula": "Ca3GeO4Cl2", "space_group": "Pnma", "property": "lattice thermal conductivity", "of": {"temperature_K": 600}, "method": {"name": "the phonons' Boltzmann equation with three-phonon, four-phonon and isotope scattering, and wave-like tunnelling between branches, on forces from r²SCAN", "program": "The DFT code, phono3py 4.13 and FourPhonon 1.3, with our own scripts for the force constants", "known_error": "In our tests near 300 K, some in PBEsol, crystals that were too anharmonic for this method or had imaginary modes came out at 0.3 to 4 times the measured value."}, "notes": ["An element's sites are numbered in the order in which the structure lists them.", "Wavevectors q are in the reciprocal axes of the conventional cell.", "The remaining notes are on the crystal's structure and ground state.", "The gap in r²SCAN is typically 20 to 30% too narrow, by our tests."], "caution": "Some of these results are doubtful; see the notes after them.", "structure": {"cell": {"a": 11.614, "b": 10.354, "c": 5.721}, "sites": [["Ca", "4c", 0.0395, 0.25, 0.1006], ["Ca", "8d", 0.165, 0.5807, 0.3831], ["Ge", "4c", 0.2781, 0.25, 0.3216], ["O", "4c", 0.3353, 0.25, 0.6046], ["O", "4c", 0.3973, 0.25, 0.1275], ["O", "8d", 0.1963, 0.1177, 0.222], ["Cl", "8d", 0.0713, 0.0676, 0.7474]], "relaxed_in": "r²SCAN", "starting_structure": "a measured one from the Crystallography Open Database"}, "values": {"conductivity_W_per_m_K": null}, "ground_state": {"method": "r²SCAN", "program": "dft", "energy_above_hull_meV_per_atom": 4, "magnetic_order": "none"}, "notes_on_the_results": {"notes": ["The conductivity isn't settled, since at 600 K the calculated widths of its phonons are on average 9.9% of their frequencies, and we trust this perturbation theory only up to 8%. The fitted force constants give no imaginary phonon.", "The solution itself came to 0.95 W/(m K), as a mean over directions. That and the figures below may be far off, and count as no values. In our tests, crystals that were too anharmonic mostly came out at 0.4 to 0.9 times their measured conductivities, but CuI at 4 times. The force constants were fitted to the forces in 36 randomly displaced supercells, with Born charges found by perturbation theory with r²SCAN.", "By direction, the solution came to 0.73 W/(m K) along a, 1.14 along b and 0.98 along c.", "The heat capacity is 2.28 MJ/(m³ K). In displacements as large as classical thermal motion's, the cubic forces are 23% of the harmonic ones. The strongest bonds set that figure, which says little of a loosely held atom. Over all the modes, most of which carry little heat, the phonons' widths are on average 9.9% of their frequencies. Four-phonon collisions make 24% of the scattering of those that carry the heat.", "Half of the heat is carried by phonons below 60 cm⁻¹, and nine tenths below 310, in a spectrum that reaches 785 and whose widest gap runs from 514 to 676. Half is carried by free paths of over 1.5 nm, in modes that hold 1.6% of the heat capacity. Half is carried by phonons that are faster than 2.1 km/s, and half by those that live longer than 0.81 ps. These medians follow whichever modes still carry the heat, so more scattering can raise them.", "By frequency, in steps of 50 cm⁻¹ from zero, the shares of the heat are 38, 27, 11, 5, 3, 5, 1, 2 and 3%, with 5% above 450. By branch, counted from the lowest at each wavevector, the first 6 carry 13, 11, 10, 5, 9 and 4%, and the other 114 together 48%.", "These are the 8 modes with the largest shares of the heat on this mesh of 105 wavevectors, each with its number of equivalent wavevectors, its frequency, speed and lifetime, and their joint share: branch 1 at q = (0, 1/5, 0), ×2, 17 cm⁻¹, 2.6 km/s, 23 ps, 6.8%; branch 2 at q = (0, 1/5, 0), ×2, 23 cm⁻¹, 3.5 km/s, 9.3 ps, 4.9%; branch 5 at q = (0, 0, 1/7), ×2, 51 cm⁻¹, 5.5 km/s, 2.5 ps, 4.6%; branch 4 at q = (1/3, 1/5, 1/7), ×8, 46 cm⁻¹, 3.1 km/s, 1.7 ps, 3.2%; branch 2 at q = (0, 0, 1/7), ×2, 25 cm⁻¹, 3.0 km/s, 5.1 ps, 2.9%; branch 1 at q = (0, 1/5, 1/7), ×4, 30 cm⁻¹, 2.7 km/s, 3.0 ps, 2.1%; branch 3 at q = (0, 1/5, 0), ×2, 40 cm⁻¹, 4.3 km/s, 2.3 ps, 1.8%; branch 7 at q = (1/3, 0, 1/7), ×4, 69 cm⁻¹, 3.5 km/s, 0.99 ps, 1.4%. The modes nearest Γ also stand for the longer waves that the mesh misses, so their shares, and those of the lowest frequencies, depend on the mesh. The four-phonon rates are sampled at random, so the lifetime and share of a mode that is scattered mostly that way can be far off.", "It would be 14% higher without four-phonon scattering, 1% higher with one isotope of each element, and the same by relaxation times, which treat every collision as resisting the flow. Tunnelling between modes gives 63% of it, or 0.60 W/(m K), which is left out of the shares of the heat above. Our own correction for the longest sound waves, which phono3py's mesh samples poorly, gives 4% of the conductivity. In grains of 100 nm, whose walls scatter every phonon, it is 0.93 W/(m K), or 98% as much. That includes 0.60 W/(m K) of tunnelling, which was calculated again with the walls' scattering added to the modes' widths. Of the heat in those grains, tunnelling aside, half is carried below 69 cm⁻¹ and nine tenths below 350, and the lowest three branches carry 31%. With tunnelling, the conductivity within such a grain is 0.73 W/(m K) along a, 1.09 along b and 0.96 along c. Tunnelling isn't calculated again for the mean values without four-phonon scattering and with one isotope of each element, but is held at 0.60 W/(m K).", "By the fitted force constants, the lowest optical mode at Γ is 19 cm⁻¹, with 77% of its kinetic energy on Cl and 14% on Ca; and the lowest mode of the waves that double the cell, at q = (1/2, 0, 0), is 28 cm⁻¹, with 59% of its kinetic energy on Cl and 27% on Ca (14% on Ca1 and 13% on Ca2). Under 40 cm⁻¹ the fit can be off by tens of cm⁻¹, and can hide a weak instability. A mode can be low because its atoms are heavy, so these shares needn't show which atom is held most loosely.", "At 600 K its phonons are strongly damped. Heat then also shifts their frequencies, which is left out, and can change the value by a third or more.", "A separate calculation of its harmonic spectrum, by frozen waves, found no imaginary mode at its own wavevectors."]}, "run_times": {"this_property": ["Drawing of randomly displaced supercells: 3 s on 4 vCPUs (AMD EPYC).", "r²SCAN single point, 40 runs: from 8 s (120 atoms, 1 k-point) to 59 s (200 atoms, 4 k-points) on 16 vCPUs, summing to 17 min.", "r²SCAN DFPT permittivity and Born charges with their ground state (40 atoms, 16 k-points, further k-points of its own for the field's response): 38 s on 16 vCPUs (AMD EPYC).", "phono3py and FourPhonon, phonon Boltzmann transport with three-phonon scattering and randomly sampled four-phonon processes, after a fit of force constants to given forces (40 atoms, 105 three-phonon q-points): 7.7 min on 16 vCPUs (AMD EPYC).", "Together these used 6.8 vCPU-hours."]}}